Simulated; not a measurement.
{"formula": "CoGaGe", "space_group": "P4/nmm", "property": "phonon-limited electrical resistivity", "method": {"name": "Harmonic phonons and their coupling to each spin's electrons by linear response in PBEsol, without spin–orbit coupling, and then the Boltzmann equation with the spins held in the ground state's order, whose result our own script scales to the converged plasma energies", "program": "dft", "known_error": "It leaves out magnons and disorder of the spins, and in our tests it gave 0.24 to 0.79 times the measured resistivities of seven magnets that are ordered at 300 K, and Fe's current a polarisation of 21%, against 77% measured in a film (arXiv:2412.20531)."}, "notes": ["The mesh of phonons stands for a supercell 11 Å wide.", "The resistivity that is given without an axis is the inverse of the conductivity's mean over directions, any mean free path is a mean too, and each plasma energy a root mean square.", "Magnons and disorder of the spins are left out. They add to the resistivity and mix the two spins' currents, the more so the nearer the ordering temperature is, which isn't calculated here.", "A magnet's phonons are interpolated plainly, with no correction from the mesh for the Fermi surface, which can put λ a fifth or more off.", "These numbers are for spins that are held in order, which can itself make directions differ. If the real crystal orders only below 300 K, or not at all, then at 300 K its current isn't polarised, and any disordered moments may scatter more than the phonons do.", "It's in PBEsol since we don't run r²SCAN's linear response on magnets.", "The remaining notes are on the crystal's structure and ground state.", "r²SCAN can give a metal moments that are too large, or that the real one lacks, and can choose the wrong order."], "caution": "Some of these results are doubtful; see the notes after them.", "structure": {"origin_choice": 2, "cell": {"a": 3.959, "c": 5.433}, "sites": [["Co", "2a", 0.75, 0.25, 0], ["Ga", "2c", 0.25, 0.25, 0.279], ["Ge", "2c", 0.25, 0.25, 0.7369]], "relaxed_in": "r²SCAN", "starting_structure": "a guess, made by putting other elements into another crystal's structure, and relaxing or resizing it with learned potentials"}, "values": {"resistivity_300K_microohm_cm": 23, "resistivity_by_axis_300K_microohm_cm": {"a": 20, "c": 32}, "current_weighted_mean_free_path_300K_nm": 8.9, "size_of_the_currents_spin_polarisation_percent": 0, "carriers_by_spin": {"each": {"plasma_energy_eV": 2.8, "states_at_fermi_level_per_eV_per_atom": 0.18, "electron_phonon_coupling_lambda": 0.34, "transport_electron_phonon_coupling": 0.35}}}, "ground_state": {"method": "r²SCAN", "program": "dft", "energy_above_hull_meV_per_atom": 0, "magnetic_order": "antiferromagnetic", "kind_of_order_is_decided_in_this_method": false}, "notes_on_the_results": {"notes": ["The values aren't for the structure given, but for the one to which it relaxes again in PBEsol, where its volume is 1.6% smaller. The moments within its atoms' spheres are 34% below the ground state's.", "The two spins conduct alike along every direction, so the current isn't polarised.", "Any mean free path isn't scaled to the converged plasma energies, and its convergence wasn't checked. With an eighth of the points on the mesh for the Fermi surface, the resistivity differs by up to 4%. For any spin that carries much of the current, the full mesh's density of states is within 3% of the converged one. The phonons' own mesh wasn't refined. At q = (0, 0, 0.25), q = (0.5, 0, 0.25) and q = (0.5, 0.5, 0.25) in the reciprocal axes of the cell that is given, where a distortion would double the magnetic cell, the phonons are merely interpolated, so an instability there could be missed.", "The remaining notes are on the crystal's structure and ground state.", "Learned potentials relaxed some other structures of this formula and put them higher, and DFT didn't calculate them, so one may still be lower.", "The magnetic order is undecided, since the lowest states are too close to rank with confidence."]}, "run_times": {"this_property": ["PBEsol single point, 2 runs (12 atoms, spin-polarised): 9 s (64 k-points) and 20 s (486 k-points) on 4 vCPUs (AMD EPYC).", "PBEsol relaxation (12 atoms, 256 k-points, spin-polarised, 5 steps): 10 s on 16 vCPUs (AMD EPYC).", "PBEsol DFPT electron–phonon coupling with its ground state and Boltzmann resistivity (12 atoms, 216 k-points, 8-point q-mesh, 4,096-point fine k- and q-mesh, spin-polarised): 24 min on 60 vCPUs (Intel Xeon).", "Together these used 24 vCPU-hours."]}}